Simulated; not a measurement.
{"formula": "Y3Mg", "space_group": "P4/mmm", "property": "plasma frequency and Fermi velocity", "method": {"name": "r²SCAN", "program": "The DFT code and BoltzTraP2 26.3.1", "known_error": "In our tests on 28 metals, its plasma frequencies missed the measured ones by 13% in the median and were mostly too high, most of all in the magnets Fe and FeSn, at 1.7 and 2.6 times the measured."}, "notes": ["BoltzTraP2 interpolated the bands from 1001 irreducible k-points. The sums over the Fermi surface are at 300 K, without spin–orbit coupling, averaged over magnetic domains. The plasma frequency is Drude's, unscreened. All electrons are taken to have one mean free path λ, which isn't calculated. Correlations that make electrons heavier are left out.", "These are the figures of the magnetic order that is given, and can change much with that order.", "The remaining notes are on the crystal's structure and ground state.", "r²SCAN can give a metal moments that are too large, or that the real one lacks, and can choose the wrong order."], "caution": "The crystal's structure or ground state is in some doubt; see the notes after the results.", "values": {"plasma_frequency_eV": 2.32, "rms_fermi_velocity_1e5_m_per_s": 2.55, "resistivity_times_mean_free_path_1e-16_ohm_m2": 25.2, "lowest_plasma_frequency_eV": 2.08, "highest_plasma_frequency_eV": 2.44, "resistivity_times_mean_free_path_along_best_axis_1e-16_ohm_m2": 23.4, "resistivity_times_mean_free_path_along_worst_axis_1e-16_ohm_m2": 29.6, "spin_polarisation_of_current_percent": 8}, "structure": {"cell": {"a": 3.735, "c": 8.833}, "sites": [["Y", "1a", 0, 0, 0], ["Y", "2h", 0.5, 0.5, 0.2783], ["Mg", "1b", 0, 0, 0.5]], "relaxed_in": "r²SCAN", "starting_structure": "a calculated one from the Alexandria database"}, "ground_state": {"method": "r²SCAN", "program": "dft", "energy_above_hull_meV_per_atom": 31, "magnetic_order": "ferromagnetic"}, "notes_on_the_results": {"notes": ["The plasma frequency is 2.44 eV in the ab plane and 2.08 along c, with a root mean square of 2.32.", "The resistivity times λ is 23.4 × 10⁻¹⁶ Ω m² in the ab plane and 29.6 along c, with a harmonic mean of 25.2.", "The mean plasma frequency is 1.71 eV for the majority spin and 1.58 eV for the minority spin, which add in squares. In these sums the two spins have 0.54 and 0.44 states per eV and atom, with root-mean-square velocities of 2.51 and 2.60 × 10⁵ m/s. With one relaxation time, the current's spin polarisation is 8%, in favour of the majority spin.", "The remaining notes are on the crystal's structure and ground state.", "In its magnetic order, a distortion shifts atoms by up to 0.03 Å, which is averaged out in the structure that is given."]}, "run_times": {"this_property": ["r²SCAN single point with band energies, 7 runs (8 atoms, 980 k-points, spin-polarised): from 57 s (bands at 156 k-points) to 85 s (bands at 1,001 k-points) on 16 vCPUs (AMD EPYC), summing to 8.0 min.", "BoltzTraP2, band interpolation and Boltzmann transport, 4 runs (8 atoms): from 4 s (15 bands, 66 irreducible k-points) to 11 s (17 bands, 1,001 irreducible k-points) on 4 vCPUs (AMD EPYC), summing to 23 s.", "Together these used 2.1 vCPU-hours."]}}